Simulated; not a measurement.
{"formula": "Sr2ZnZrSe5", "space_group": "Cmc2_1", "property": "band gap", "method": {"name": "HSE06, without phonons or spin–orbit coupling, but for the values that name the coupling", "program": "dft", "known_error": "In our tests on 150 semiconductors to which it gave 1 to 4 eV, HSE06 missed the measured gap by 0.3 eV on average, and was up to about 1 eV too narrow in ionic ones."}, "notes": ["In our tests on 16 gaps under 4 eV, HSE06 with the coupling was 0.2 eV narrower than measured on average, and it can be 1 eV narrower in an ionic crystal.", "Coordinates of k are in the reciprocal axes of the conventional cell."], "values": {"band_gap_eV": 1.19, "gap_type": "indirect", "valence_top_at": "Γ", "conduction_bottom_at": "zone-boundary point k = (0, 1, 0)", "least_direct_gap_eV": 1.24, "least_direct_gap_at": "Γ", "band_gap_with_spin_orbit_eV": 1.11}, "structure": {"cell": {"a": 4.036, "b": 17.909, "c": 12.687}, "sites": [["Sr", "4a", 0, 0.1101, 0], ["Sr", "4a", 0, 0.1247, 0.3696], ["Zn", "4a", 0, 0.4436, 0.2408], ["Zr", "4a", 0, 0.2083, 0.6664], ["Se", "4a", 0, 0.057, 0.6334], ["Se", "4a", 0, 0.2863, 0.0228], ["Se", "4a", 0, 0.304, 0.3132], ["Se", "4a", 0, 0.3549, 0.6802], ["Se", "4a", 0, 0.5006, 0.4084]], "relaxed_in": "r²SCAN+rVV10", "starting_structure": "a calculated one from the Alexandria database"}, "ground_state": {"method": "r²SCAN+rVV10", "program": "dft", "energy_above_hull_meV_per_atom": 18, "band_gap_eV": 0.79, "magnetic_order": "none"}, "notes_on_the_results": {"notes": ["The gap with spin–orbit coupling is HSE06's, less the 0.08 eV that the coupling takes from the gap in r²SCAN on this structure."]}, "run_times": {"this_property": ["HSE06 single point with band energies (18 atoms, 60 k-points, bands at 2 k-points): 50 s on 32 vCPUs (AMD EPYC).", "r²SCAN single point (18 atoms, 24 k-points): 20 s on 4 vCPUs (AMD EPYC).", "r²SCAN single point (18 atoms, 120 k-points): 15 s on 16 vCPUs (AMD EPYC).", "r²SCAN single point with band energies (18 atoms, 81 k-points, bands at 69 k-points): 35 s on 16 vCPUs (AMD EPYC).", "r²SCAN single point with band energies (18 atoms, 81 k-points, bands at 8 k-points): 39 s on 4 vCPUs (AMD EPYC).", "r²SCAN+SOC single point with band energies (18 atoms, 40 k-points, with a search for the band edges over many further k-points): 2.5 min on 16 vCPUs (AMD EPYC).", "Together these used 85 vCPU-minutes.", "Of these, the runs added for a study of the band edges with spin–orbit coupling (methods run: r²SCAN, r²SCAN+SOC) used 58 vCPU-minutes.", "A calculation may also rest on runs that weren't added for it."]}}